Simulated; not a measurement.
{"formula": "FeVSe2", "space_group": "P-4m2", "property": "magnetocrystalline anisotropy and orbital moments", "method": {"name": "r²SCAN with spin–orbit coupling, in the projected form, by second variation, summed by tetrahedra", "program": "dft", "known_error": "On 20 ferromagnetic metals in our tests, given their measured structures and orders, it had the measured easy direction for 16 and the anisotropy constant within a factor of two for 10, but another order can reverse its sign. r²SCAN has no unique form for spins that can tilt. On 60 random magnets with small cells, in the DFT code but with smearing, older PAW data and coarser k-meshes, the spin–orbit part in its multicollinear form, which we trust less, differed from the projected form's by a median of 21%, and had the other sign for 6. In the projected form, second variation came within 10% of self-consistent runs for 56 of the 58 of those that had both."}, "notes": ["In the calculated order, spins are opposed in all of the Fe–V pairs at 2.64 Å and in none of the Fe–Fe pairs at 3.73 Å. The real crystal's pattern can be another.", "The anisotropy is for 0 K, and includes the dipolar energy. We haven't tested the orbital moments against measurements.", "The remaining notes are on the crystal's structure and ground state.", "Without a U, r²SCAN+rVV10 can turn an insulating sulfide or selenide with moments into a metal, as r²SCAN did GaV₄S₈ in our tests, though most such metals had no gap in HSE06 either.", "r²SCAN+rVV10 can give a metal moments that are too large, or that the real one lacks, and can choose the wrong order.", "r²SCAN puts the magnetic metals Cr, Fe and Co too low in energy beside many of their compounds, so this crystal's energy above the hull may be too high."], "caution": "The crystal's structure or ground state is in some doubt; see the notes after the results.", "structure": {"cell": {"a": 3.73, "c": 5.943}, "sites": [["Fe", "1a", 0, 0, 0], ["V", "1b", 0.5, 0.5, 0], ["Se", "2g", 0, 0.5, 0.2695]], "relaxed_in": "r²SCAN+rVV10", "starting_structure": "a calculated one from the Alexandria database"}, "values": {"anisotropy_constant_MJ_per_m3": -0.2, "anisotropy_energy_meV_per_magnetic_atom": -0.051, "easy_plane_at_right_angles_to": "c", "direction_is_clear_of_the_k_point_error": true, "spin_magnetisation_T": 0.14, "orbital_moments_μB": {"spins along c": {"Fe": 0.06, "V": -0.022, "Se": 0.002}, "spins along a": {"Fe": 0.065, "V": -0.013, "Se": 0.002}}}, "ground_state": {"method": "r²SCAN+rVV10", "program": "dft", "energy_above_hull_meV_per_atom": 126, "magnetic_order": "ferrimagnetic", "kind_of_order_is_decided_in_this_method": false}, "notes_on_the_results": {"notes": ["Spin–orbit coupling is added to the collinear state by second variation. In r²SCAN the spin moments within atomic spheres are Fe 2.84, V −1.62, Se 0.06 μB. The magnetic atoms are taken to be those of Fe and V.", "The spins lie in the plane at right angles to c. Along c they cost 0.051 meV per magnetic atom more, so K = −0.199 MJ/m³, to within about 0.077 from the k-points and how they are summed.", "In meV per magnetic atom, the energy along a less that along c is made of −0.041 from spin–orbit coupling in second variation with smearing, −0.040 from removing the smearing and +0.029 from the dipolar fields between the atoms (without a sample's shape). Half the change in each element's spin–orbit energy is Fe −0.025, V +0.055, Se −0.070. That splits what two elements cause together equally between them, and would add up to the first part if second order were exact. The shares leave out what removing the smearing adds, so they are at best a rough guide to which element causes the anisotropy.", "Orbital moments are means over a site's atoms, projected on orthogonalised (Löwdin) atomic orbitals, in second variation, and positive where parallel to the atom's spin.", "The anisotropy field 2|K|/M would be 3.55 T, but no field, magnetic hardness or energy product is given as a value where μ₀M is under 0.2 T.", "The dipolar part is summed over the spin density of the run without spin–orbit coupling. It leaves out each atom's field on itself, taking an atom to be all the points that lie nearest to it. With touching spheres as the atoms, it would be +0.031 meV per magnetic atom, in place of +0.029.", "In its projected form, r²SCAN sees the spin density only along the direction that is being tested, so a tilt of the spins away from that direction has no exchange field.", "The finest k-mesh has 13,500 points. The directions' energies are summed on it by tetrahedra, which have no smearing but converge more slowly with the k-mesh. The density, the spin and orbital moments and the elements' shares have a Gaussian smearing of 0.1 eV. The PAW data and the cutoff, of 561 eV, are the defaults of the DFT code.", "The remaining notes are on the crystal's structure and ground state.", "The magnetic order is undecided, since the lowest states are too close to rank with confidence."]}, "run_times": {"this_property": ["r²SCAN single point (4 atoms, 500 k-points, spin-polarised): 21 s on 4 vCPUs (Intel Xeon).", "NumPy and SciPy, dipolar sum over the spin density: 2 s on 4 vCPUs (Intel Xeon).", "r²SCAN single point with force-theorem magnetic anisotropy, continued from the converged state, 2 runs (4 atoms, 500 k-points, spin-polarised): 2.0 min (4,000-point k-mesh for the non-self-consistent bands) and 4.0 min (13,500-point k-mesh for the non-self-consistent bands) on 4 vCPUs (Intel Xeon).", "Together these used 25 vCPU-minutes."]}}